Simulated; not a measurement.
{"formula": "BaPdGe2", "space_group": "R-3m", "property": "orbital make-up of the electronic states", "method": {"name": "r²SCAN, with Löwdin's projections of the states", "program": "our DFT code", "known_error": "In our tests on 61 crystals, our DFT code and VASP agreed within 0.05 eV on a centre and 1 point on a share nine times in ten, but another choice of orbitals often changes a share by 10 to 60% of itself, and typically moves a centre by 0.1 eV, or by 0.3 for an early metal's d and 0.7 for a metal's p."}, "notes": ["Our DFT code projects the states on free atoms' orbitals, made orthogonal by Löwdin's method, and our own script averages over energy, so counts and shares are approximate.", "A shell's centre is the mean energy of the middle 80% of its filled states, over all its element's atoms, and its marks are the means around their 10% and 90% points. Its count includes its share of the bonds, so a formally empty shell has one too.", "Energies are from the Fermi level, and states are counted down to −12 eV, or −17 for Ba 5p, Ge 4s and Ge 4p. A shell may have gaps between its marks, so its centre is a mean and needn't be a level. Weight in a distant band can pull a mark far out, and the centre too.", "Densities of states are of both spins, and are converged to about 5%, except beside narrow peaks and in dips. Those at the Fermi level are averaged over about 0.1 eV, so beside a steep edge they take in its tail.", "The rest of the states lies in shells that aren't named, such as most elements' outer s, or in no orbital, as between the atoms. Most metals' empty p shells aren't projected on, so their neighbours' counts and shares take in part of that weight.", "The empty d shell of Ba is projected on for the shares, and not for the counts.", "The d shell of Ba is wide enough to take in part of the neighbours' states, so its weight at the Fermi level can be too high.", "These states are calculated without spin–orbit coupling, which would split Ba 5p."], "values": {"filled_shells": {"Ba 5p": {"electrons_per_atom": 5.9, "centre_eV": -13.74, "lower_mark_eV": -14.0, "upper_mark_eV": -12.9}, "Pd 4d": {"electrons_per_atom": 9.3, "centre_eV": -3.49, "lower_mark_eV": -5.2, "upper_mark_eV": -2.0}, "Ge 4s": {"electrons_per_atom": 1.6, "centre_eV": -8.31, "lower_mark_eV": -10.7, "upper_mark_eV": -2.9}, "Ge 4p": {"electrons_per_atom": 3.0, "centre_eV": -2.79, "lower_mark_eV": -7.3, "upper_mark_eV": -0.7}}, "states_at_the_fermi_level_per_eV_per_atom": 0.34, "mean_states_per_eV_per_atom_in_ranges_from_the_fermi_level": {"−1.5 to 0 eV": 0.55, "−0.3 to 0 eV": 0.32, "0 to 0.3 eV": 0.33, "0 to 1.5 eV": 0.36}, "shares_at_the_fermi_level_percent": {"Ge 4p": 43, "Ba 5d": 39, "Pd 4d": 8, "Ge 4s": 3, "the rest": 7}, "states_at_the_fermi_level_per_eV_per_atom_of_its_element": {"Ba 5d": 0.53, "Pd 4d": 0.11, "Ge 4s": 0.02, "Ge 4p": 0.3}}, "structure": {"cell": {"a": 4.312, "c": 17.813}, "sites": [["Ba", "3a", 0, 0, 0], ["Pd", "3b", 0, 0, 0.5], ["Ge", "6c", 0, 0, 0.2079]], "relaxed_in": "r²SCAN", "starting_structure": "a calculated one from the Alexandria database"}, "ground_state": {"method": "r²SCAN", "program": "our DFT code", "energy_above_hull_meV_per_atom": 22, "magnetic_order": "none"}, "notes_on_the_results": {"notes": ["Within 1.5 eV of the Fermi level the density of states, per eV and atom and averaged over about 0.1 eV, is highest (0.84) at −0.85 eV. It stays above half of that from −1.88 to −0.63 eV, which reaches beyond those 1.5 eV. Within 1.5 eV of the Fermi level it is lowest (0.23) at −0.35 eV."]}, "run_times": {"this_property": ["Our DFT code, r²SCAN single point with density of states, 2 runs (4 atoms, 10×10×10 k-mesh, 18×18×18 k-mesh for the density of states): 22 to 27 s each on 16 vCPUs (Intel Xeon).", "Of these, the runs added for the analysis of the shells (methods run: r²SCAN) used 7.2 vCPU-minutes.", "Of these, the runs added for the analysis of the Fermi level (methods run: r²SCAN) used 5.9 vCPU-minutes.", "A calculation may also rest on runs that weren't added for it."]}}